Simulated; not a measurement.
{"formula": "Cu3NbS4", "space_group": "P-43m", "property": "surface energy and band edges", "of": {"face": "(1 1 1)", "terminations": ["Nb, with 3 S at 0.77 Å beneath it as cut", "3 Cu, with S at 0.73 Å beneath it as cut"]}, "method": {"name": "r²SCAN on a slab", "program": "dft"}, "notes": ["The cut breaks 5.8 Cu–Nb (2.74 Å), 5.8 Cu–S (2.35 Å) and 1.9 Nb–S (2.31 Å) bonds per nm², for the two new faces together.", "The Cu–Nb pairs were taken for bonds by their distances alone. Here those atoms are at most weakly bonded to each other, so those pairs are better read as contacts.", "The slab's two sides differ, so its energy and stress are their means, and any pair of numbers is in the order of the terminations.", "The slab is bare and stoichiometric. A learned potential (PET-OMat) chose its cut.", "The remaining notes are on the crystal's structure and ground state.", "r²SCAN puts Cu's and Ag's filled d levels too high, so such a compound's gap is typically 0.6 to 1.1 eV too narrow, and can close."], "caution": "Some of these results are doubtful; see the notes after them.", "structure": {"cell": {"a": 5.485}, "sites": [["Cu", "3c", 0, 0.5, 0.5], ["Nb", "1b", 0.5, 0.5, 0.5], ["S", "4e", 0.2568, 0.2568, 0.2568]], "relaxed_in": "r²SCAN", "starting_structure": "a measured one from the Crystallography Open Database", "slab": {"atoms": 48, "thickness_A": 19.0, "surface_cell": {"a": 7.76, "b": 7.76, "gamma": 60.0}}}, "values": {"mean_surface_energy_J_per_m2": null, "ionisation_energy_eV": null, "electron_affinity_eV": null}, "ground_state": {"method": "r²SCAN", "program": "dft", "energy_above_hull_meV_per_atom": 0, "magnetic_order": "none"}, "notes_on_the_results": {"notes": ["As cut, the slab has an electric field inside, from a polar cut or from charge that passes between its sides, and it wasn't relaxed. Another termination of this face needn't have one. Such a field tilts a slab's levels, and makes its energy depend on its thickness. So its figures are unreliable, and none is given as a value."], "on_the_method": {"known_error": "None applies, since it gives no value."}}, "run_times": {"this_property": ["The learned potential PET-OMat, first guess at the structure, which DFT may not use (8 atoms): 7 s on 4 vCPUs (AMD EPYC).", "The learned potential PET-OMat, screening and relaxations of candidate slabs, 4 runs (at most 128 atoms): from 42 s (1 face) to 3.9 min (8 faces) on 16 vCPUs (AMD EPYC), summing to 6.7 min.", "r²SCAN relaxation in a fixed cell, 4 runs (9 k-points, cell with vacuum): from 21 s (24 atoms, 4 steps) to 33 s (48 atoms, 5 steps) on 16 vCPUs (AMD EPYC), summing to 1.9 min.", "r²SCAN single point, 11 runs: from 8 s (8 atoms, 72 k-points) to 2.5 min (8 atoms, 1,218 k-points) on 4 vCPUs (AMD EPYC), summing to 7.5 min.", "r²SCAN single point, 6 runs (cell with vacuum): from 22 s (64 atoms, 9 k-points) to 2.8 min (64 atoms, 42 k-points) on 16 vCPUs (AMD EPYC), summing to 5.8 min.", "r²SCAN single point with band energies, 2 runs (cell with vacuum): 55 s (64 atoms, 9 k-points, bands at 10 k-points) and 68 s (40 atoms, 12 k-points, bands at 29 k-points) on 16 vCPUs (AMD EPYC).", "r²SCAN single point with band energies (8 atoms, 54 k-points, bands at 1 k-point): 7 s on 4 vCPUs (AMD EPYC).", "HSE06 single point with band energies (8 atoms, 54 k-points, bands at 5 k-points): 16 s on 16 vCPUs (AMD EPYC).", "HSE06 single point, 2 runs (cell with vacuum): 5.4 min (24 atoms, 6 k-points) and 22 min (48 atoms, 4 k-points) on 16 vCPUs (AMD EPYC).", "Together these used 12 vCPU-hours.", "These runs were for 5 cuts of its faces together."]}}